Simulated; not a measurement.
{"formula": "Ti5MoIr4", "space_group": "P4/mmm", "property": "Bader charges", "method": {"name": "r²SCAN, with Bader's analysis of the density", "program": "our DFT code", "known_error": "In our tests on over 100 crystals, our DFT code's and VASP's mean charges of an element differed by 0.01 e in the median, and by about 0.3 e at most, in perchlorates, where our DFT code's match a calculation with all the electrons."}, "notes": ["Sites are numbered by element in the order of the structure's list, and are given only where an element's atoms differ by 0.05 e or more.", "A Bader charge is not an oxidation state: in a salt it's usually smaller, and in an alloy it also counts how the atoms share the space.", "Our own script averages the atoms' charges, and gives any maximum of the density on a bond between two like atoms of a non-metal or metalloid to those atoms.", "Electrons between the atoms, as in an electride, count as an atom's unless the density has a maximum there.", "The values leave out spin–orbit coupling."], "structure": {"cell": {"a": 3.146, "c": 15.199}, "sites": [["Ti", "1a", 0, 0, 0], ["Ti", "2g", 0, 0, 0.1993], ["Ti", "2g", 0, 0, 0.4017], ["Mo", "1d", 0.5, 0.5, 0.5], ["Ir", "2h", 0.5, 0.5, 0.0978], ["Ir", "2h", 0.5, 0.5, 0.2941]], "relaxed_in": "r²SCAN", "starting_structure": "a calculated one from the Alexandria database"}, "values": {"mean_charges_e": {"Ti": 1.46, "Mo": -0.98, "Ir": -1.58}, "charges_of_unlike_sites_e": {"Ti1": 1.57, "Ti2": 1.57, "Ti3": 1.3, "Ir1": -1.55, "Ir2": -1.62}, "mean_basin_volumes_Å3": {"Ti": 9.1, "Mo": 19.5, "Ir": 21.3}}, "ground_state": {"method": "r²SCAN", "program": "our DFT code", "energy_above_hull_meV_per_atom": 98, "magnetic_order": "none"}, "run_times": {"this_property": ["Our DFT code, r²SCAN single point with Bader charges (10 atoms, 576 k-points): 56 s on 4 vCPUs (Intel Xeon)."]}}